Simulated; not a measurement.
{"formula": "V6CoGa", "space_group": "Pm-3", "property": "magnetic ground state among collinear orders", "method": {"name": "r²SCAN", "program": "dft", "known_error": "On metals of V to Ni other than oxides and halides in our tests, it told rightly whether a magnet has a net moment or is an antiferromagnet in 82 of 96, made strong magnets' net moments 14% too large on average, and gave moments to 13 of 22 that have no magnetic order. Its competing phases and elements may have used any of our builds. Put on one zero, their energies agreed within 0.13 meV per atom in nine of ten, but about one magnetic run in fifty ended in another state."}, "notes": ["r²SCAN puts the magnetic metals Cr, Fe and Co too low in energy beside many of their compounds, so one that has been made can seem unstable, most of all where that element is among its competing phases."], "structure": {"cell": {"a": 4.681}, "sites": [["V", "6f", 0.2428, 0, 0.5], ["Co", "1a", 0, 0, 0], ["Ga", "1b", 0.5, 0.5, 0.5]], "relaxed_in": "r²SCAN", "starting_structure": "a calculated one from the Open Quantum Materials Database"}, "values": {"magnetic_order": "none", "kind_of_order_is_decided_in_this_method": true, "net_moment_μB_per_formula_unit": 0.0}, "ground_state": {"method": "r²SCAN", "program": "dft", "energy_above_hull_meV_per_atom": 37}, "notes_on_the_results": {"notes": ["No lower state came from starting with parallel or opposed spins. The first, coarse run had moments, which died in the relaxation."]}}